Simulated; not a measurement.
{"formula": "CuZn8", "space_group": "I4/mmm", "property": "electric field gradients and quadrupole couplings", "method": {"name": "r²SCAN", "program": "dft", "known_error": "In our tests on 74 crystals, 83 quadrupole couplings of various elements lay typically 10% from the measured ones, and within 25% four times in five, though small ones can be far off."}, "notes": ["The gradients are for atoms at rest. Vzz is the tensor's principal value of largest size. A coupling is the size of eQVzz/h, for the isotope's tabulated quadrupole moment Q (Stone, IAEA, INDC(NDS)-0833, 2021). A site's number counts its element's sites in the structure's order."], "caution": "Some of these results are doubtful; see the notes after them.", "values": {"sites": {"Cu": {"Vzz_1e21_V_per_m2": 0.15, "asymmetry": 0.0, "Vzz_axis": "along c", "isotope": "63Cu", "quadrupole_coupling_size_MHz": 0.816, "highest_NQR_line_MHz": 0.408}, "Zn1": {"Vzz_1e21_V_per_m2": 0.31, "asymmetry": 0.54, "isotope": "67Zn", "quadrupole_coupling_size_MHz": 0.91, "highest_NQR_line_MHz": 0.259}, "Zn2": {"Vzz_1e21_V_per_m2": -0.43, "asymmetry": 0.11, "isotope": "67Zn", "quadrupole_coupling_size_MHz": 1.28, "highest_NQR_line_MHz": 0.384}}}, "structure": {"cell": {"a": 8.086, "c": 3.793}, "sites": [["Cu", "2a", 0, 0, 0], ["Zn", "8h", 0.3361, 0.3361, 0], ["Zn", "8i", 0.3304, 0, 0]], "relaxed_in": "r²SCAN", "starting_structure": "a calculated one from the Alexandria database"}, "ground_state": {"method": "r²SCAN", "program": "dft", "energy_above_hull_meV_per_atom": 52, "magnetic_order": "none"}, "notes_on_the_results": {"notes": ["At Cu, a coarser mesh of k-points changes the gradient by 20%.", "By Löwdin's projections, Cu's d orbitals hold 9.82 electrons, and dxy + dx²−y² − (dxz + dyz)/2 − dz² is 0.00, with z along the axis of Vzz. These counts move charge from anions to cations, so they compare only between sites with like neighbours, and to about 0.03 electron. A positive imbalance makes Vzz more positive, but uneven p orbitals, which aren't counted, often outweigh it.", "At Zn1 and Zn2, a coarser mesh of k-points may change the gradient by up to a quarter, or by 0.04 × 10²¹ V/m² where it is small."]}, "run_times": {"this_property": ["r²SCAN single point with electric field gradients (9 atoms, 3,000 k-points): 18 s on 16 vCPUs (AMD EPYC).", "r²SCAN single point with electric field gradients (9 atoms, 1,536 k-points): 38 s on 4 vCPUs (AMD EPYC).", "r²SCAN single point (9 atoms, 648 k-points): 25 s on 4 vCPUs (AMD EPYC).", "Together these used 9.0 vCPU-minutes."]}}